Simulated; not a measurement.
{"material": "amorphous SiO₂/largely crystalline HfO₂ with an oxide layer of Hg", "family": "dipole layers between amorphous silica and largely crystalline hafnia", "design": {"dopant": "Hg", "codopant": null, "share": 50}, "added_cations_1e14_per_cm2": {"Hg": 7.26}, "method": "Learned potentials made this structure. NEP89 quenched the two films, and PET-MAD relaxed them, and then, with every mass set to 25 u, melted the middle of the stack at 5000 K, held it at 3200 K for 4.5 ps, cooled it to 1400 K in 9 ps and then to 100 K, and relaxed it. r²SCAN at 500 eV (PAW, Γ point, dipole correction) then relaxed it for up to 12 steps, towards 0.12 eV/Å. Atoms tagged 0 stayed where the potentials put them, and those tagged 2 moved as one body. The undoped stacks' and crystalline oxides' values were calculated beforehand in the DFT code, with the same PAW files. A threshold shift is the vacuum step of a blank, which is the same stack with a layer of HfO₂, less this stack's.", "check_against_measurements": {"summary": "This method missed its check against measured shifts twice. At first, against the stack with no layer, only three of La, Al, Y, Mg and Sc had the right sign, where four were asked. The blank was brought in after that, and Ti, Ta, Sr and three lanthanides were tried, the last with Y standing in for them in the melt. Differences between layers were then 0.32 V off (root mean square), where 0.25 was allowed and predicting no change gives 0.44. Against the blank, ten of the 11 shifts were too negative, and two of the three measured as positive weren't reproduced. The most negative shift was about twice the largest reported for it, and for the four new elements with negative measured shifts, differences were no better than predicting none. So the check supports a large change's direction, and not its size. Most measured doses are unknown, and two values are inferred from abstracts. The other elements, and the gap, thickness and energy, are unchecked.", "properties": {"threshold shift": {"bar": "missed, with differences between layers 0.32 V off, where 0.25 was allowed and predicting no change gives 0.44, and two of three measured positive shifts not reproduced", "least_change_taken_as_resolved": "0.75 V"}}}, "limits": "There is no silicon channel, gate metal or fixed charge, and the layer was put at the interface by hand. The potentials have no explicit long-range electrostatics. PET-MAD's energies favour large dipoles more than r²SCAN's do, so it probably exaggerates differences between layers. The slab's free faces can set its gap. The melt's height is fixed by an assumed volume for each oxide, which the added thickness mostly repeats.", "zero_of_the_shifts": "The blank only adds HfO₂ to HfO₂, which should shift nothing, yet its vacuum step lies 0.26 ± 0.05 V from that of the stack with no layer, for an unknown cause. So the zero of these shifts is unsure by about that much, and those from the blank were mostly more negative than the measured ones.", "failed": "Only 89 of the 128 cells gave a value, which is too few for a fair mean. Left out: 32 because the gap was under 0.2 eV; 7 because an atom of the melt reached an outer face.", "run_times": ["melt and quench of 2 cells with the learned potential PET-MAD, 64 runs (160 atoms): 2,447 to 7,797 s each on 4 vCPUs (AMD EPYC, Intel Xeon).", "r²SCAN relaxation, 121 runs (160 atoms): 114 to 1,939 s each on 16 vCPUs (AMD EPYC, Intel Xeon).", "HSE06 single point, 3 runs (160 atoms): 553 to 1,151 s each on 16 vCPUs (AMD EPYC, Intel Xeon)."]}